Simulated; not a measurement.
{"material": "monolayer PtSe₂ on VSe₂", "family": "contacts to monolayer semiconductors", "design": {"channel": "PtSe2", "contact": "VSe2", "face": null}, "system": "monolayer PtSe₂ on VSe₂", "channel": "PtSe₂", "contact": "VSe₂", "contact_structure": "1T", "contact_face": "(0001)", "method": "One unstrained sheet on a slab of the contact, relaxed in r²SCAN+rVV10 by our DFT code, with 0.1 eV of Gaussian smearing, from a structure that the learned potential PET-MAD had chosen and relaxed. The free sheet's HSE06 band edges, with spin–orbit shifts from r²SCAN in VASP, are placed by the electrostatic potential at the sheet's innermost atoms. The values are the cells' weighted mean.", "check_against_measurements": {"summary": "Against published spectra of 18 monolayers on clean conductors (such as those of Bruix et al.), hole barriers were 0.20 eV off (root mean square, and 0.64 at worst), and the change from one channel to another 0.13 eV off, while three monolayer transistors' electron barriers (Xing et al. and Liu et al.) were 0.16 to 0.63 eV under the calculated ones. The change from one contact to another is much less sure: in those spectra it was 0.23 eV off, no better than predicting no change (0.20), and in devices, mostly of thicker flakes that were calculated as one sheet, it was 0.34 eV off against 0.42, a gain that rests on one laboratory's series, with only 5 of 14 large calculated changes measured at half their size or more. One more measured contact gave no result, as its relaxation didn't settle. A later comparison, with one spectrum each of MoSSe, WSSe, PtTe₂, phosphorene, arsenene and PbI₂ (such as that of Sakano et al.), was worse: their hole barriers were 0.38 eV off (0.73 for phosphorene), and a change of channel 0.41 eV, against 0.73 for predicting none. Beyond those, only the dichalcogenides of Mo and W, PtSe₂, InSe and GaSe were compared. The other properties, the metallic compounds and most of the other contacts weren't.", "properties": {"electron barrier": {"bar": "missed, with an error of 0.23 eV in a change of contact in spectra, against 0.20 for predicting no change, though it met the bar in devices and, over all the spectra, for a change of channel", "least_change_taken_as_resolved": "0.45 eV"}, "hole barrier": {"bar": "missed, with an error of 0.23 eV in a change of contact in spectra, against 0.20 for predicting no change, though it met the bar in devices and, over all the spectra, for a change of channel", "least_change_taken_as_resolved": "0.45 eV"}}, "failed": {"a barrier's change between two contacts, against spectra": "an error in a change of 0.23 eV, against a bar of 0.40 and 0.20 for predicting no change, though it beat that against devices"}}, "limits": "This is an ideal, clean and static contact to an undoped sheet, unlike a metal that is evaporated straight onto one. The free sheet's edges are moved rigidly, which leaves out the contact's screening of the gap and the mixing of their states. Barriers read from transistors can be far lower. Only pure Fe, Co and Ni have spin, and no charge density wave is looked for, though a contact's free top layer can relax into one. The sheet can shift one thin slab's work function by up to about 0.3 eV.", "definitions": "The electron barrier is the sheet's conduction edge less the Fermi level, and the hole barrier the Fermi level less its valence edge. The spacing is between the two facing planes of atoms. The work of separation parts the two without letting either relax.", "free_sheet": {"structure": "1T", "lattice_A": [3.684, 3.684], "ionisation_energy_eV": 5.874, "electron_affinity_eV": 4.133}, "values": {"electron_barrier_eV": 0.991, "hole_barrier_eV": 0.75, "work_function_of_slab_underside_eV": 5.209, "vacuum_level_change_on_adding_sheet_eV": -0.083, "rigid_work_of_separation_J_per_m2": 0.292, "spacing_between_outer_planes_A": 3.344}, "cells": [{"contact_thickness": "2 layers", "contact_strains": [-0.0033, -0.0033], "area_A2": 152.83, "weight": 1, "values": {"electron_barrier_eV": 0.991, "hole_barrier_eV": 0.75, "work_function_of_slab_underside_eV": 5.209, "vacuum_level_change_on_adding_sheet_eV": -0.083, "rigid_work_of_separation_J_per_m2": 0.292, "spacing_between_outer_planes_A": 3.344}, "largest_force_eV_per_A": 0.04, "structure_from_learned_potential": {"cell_A": [[-3.684, 12.763, 0.0], [-9.211, -9.572, 0.0], [0.0, 0.0, 29.434]], "symbols": ["Pt", "Se", "Se", "Pt", "Se", "Se", "Pt", "Se", "Se", "Pt", "Se", "Se", "Pt", "Se", "Se", "Pt", "Se", "Se", "Pt", "Se", "Se", "Pt", "Se", "Se", "Pt", "Se", "Se", "Pt", "Se", "Se", "Pt", "Se", "Se", "Pt", "Se", "Se", "Pt", "Se", "Se", "Se", "Se", "Se", "Se", "Se", "Se", "Se", "Se", "Se", "Se", "Se", "Se", "Se", "Se", "Se", "Se", "V", "V", "V", "V", "V", "V", "V", "V", "V", "V", "V", "V", "V", "V", "V", "V", "Se", "Se", "Se", "Se", "Se", "Se", "Se", "Se", "Se", "Se", "Se", "Se", "Se", "Se", "Se", "Se", "Se", "Se", "Se", "Se", "Se", "Se", "Se", "Se", "Se", "Se", "Se", "Se", "Se", "Se", "Se", "Se", "V", "V", "V", "V", "V", "V", "V", "V", "V", "V", "V", "V", "V", "V", "V", "V", "Se", "Se", "Se", "Se", "Se", "Se", "Se", "Se", "Se", "Se", "Se", "Se", "Se", "Se", "Se", "Se"], "positions_A": [[-13.465, -1.309, 21.092], [-13.474, 0.818, 22.43], [-11.616, -0.239, 19.788], [-15.316, 1.88, 21.095], [-15.322, 4.017, 22.413], [-13.48, 2.942, 19.782], [-17.154, 5.079, 21.065], [-17.152, 7.207, 22.396], [-15.312, 6.138, 19.744], [-11.627, 1.89, 21.104], [-11.632, 4.026, 22.427], [-9.794, 2.966, 19.781], [-13.474, 5.082, 21.085], [-13.471, 7.208, 22.417], [-11.634, 6.151, 19.767], [-15.304, 8.269, 21.069], [-15.302, 10.388, 22.418], [-13.451, 9.338, 19.761], [-9.788, 5.089, 21.094], [-9.786, 7.212, 22.434], [-7.951, 6.154, 19.759], [-11.622, 8.274, 21.093], [-11.618, 10.397, 22.432], [-9.781, 9.333, 19.761], [-13.457, 11.462, 21.096], [-13.459, 13.593, 22.426], [-11.616, 12.531, 19.77], [-6.098, 5.084, 21.069], [-6.099, 7.201, 22.421], [-4.247, 6.145, 19.75], [-7.945, 8.268, 21.095], [-7.947, 10.393, 22.433], [-6.102, 9.322, 19.774], [-9.78, 11.459, 21.091], [-9.78, 13.594, 22.413], [-7.947, 12.512, 19.758], [-11.621, 14.66, 21.083], [-11.622, 16.791, 22.414], [-9.787, 15.726, 19.744], [-2.771, 9.579, 16.352], [-5.071, 7.19, 16.41], [-1.859, 6.388, 16.409], [-7.372, 4.768, 16.419], [-4.149, 3.986, 16.437], [-0.913, 3.183, 16.42], [-9.679, 2.373, 16.359], [-6.46, 1.58, 16.417], [-3.212, 0.798, 16.422], [0.016, -0.007, 16.363], [-8.776, -0.803, 16.388], [-5.532, -1.594, 16.43], [-2.291, -2.38, 16.394], [-7.839, -3.996, 16.43], [-4.602, -4.79, 16.432], [-6.901, -7.202, 16.401], [-3.235, 7.697, 14.828], [-5.525, 5.309, 14.868], [-2.309, 4.507, 14.869], [-7.819, 2.914, 14.838], [-4.608, 2.121, 14.873], [-1.385, 1.331, 14.843], [-10.133, 0.515, 14.797], [-6.913, -0.281, 14.852], [-3.698, -1.06, 14.858], [-4.155, 10.902, 14.801], [-9.217, -2.684, 14.849], [-5.991, -3.465, 14.877], [-6.458, 8.509, 14.853], [-8.284, -5.859, 14.859], [-8.738, 6.112, 14.859], [-11.044, 3.721, 14.806], [-10.594, -1.354, 13.275], [-3.689, 5.831, 13.301], [-9.675, -4.535, 13.306], [-5.975, 3.452, 13.305], [-2.77, 2.659, 13.306], [-8.752, -7.703, 13.285], [-8.275, 1.054, 13.278], [-5.067, 0.266, 13.307], [-1.858, -0.525, 13.283], [-11.513, 1.859, 13.254], [-7.366, -2.142, 13.308], [-4.154, -2.926, 13.31], [-4.619, 9.028, 13.277], [-6.442, -5.319, 13.313], [-6.904, 6.641, 13.307], [-9.193, 4.258, 13.284], [-2.763, 9.572, 10.115], [-5.066, 7.179, 10.115], [-1.842, 6.382, 10.115], [-7.369, 4.786, 10.115], [-4.145, 3.988, 10.115], [-0.921, 3.191, 10.115], [-9.672, 2.393, 10.115], [-6.448, 1.595, 10.115], [-3.224, 0.798, 10.115], [0.0, 0.0, 10.115], [-8.751, -0.798, 10.115], [-5.527, -1.595, 10.115], [-2.303, -2.393, 10.115], [-7.829, -3.988, 10.115], [-4.606, -4.786, 10.115], [-6.908, -7.179, 10.115], [-3.224, 7.711, 8.561], [-5.527, 5.318, 8.561], [-2.303, 4.52, 8.561], [-7.829, 2.925, 8.561], [-4.606, 2.127, 8.561], [-1.382, 1.33, 8.561], [-10.132, 0.532, 8.561], [-6.908, -0.266, 8.561], [-3.684, -1.064, 8.561], [-4.145, 10.902, 8.561], [-9.211, -2.659, 8.561], [-5.987, -3.457, 8.561], [-6.448, 8.509, 8.561], [-8.29, -5.85, 8.561], [-8.751, 6.116, 8.561], [-11.053, 3.723, 8.561], [-10.593, -1.33, 7.0], [-3.684, 5.85, 7.0], [-9.672, -4.52, 7.0], [-5.987, 3.457, 7.0], [-2.763, 2.659, 7.0], [-8.751, -7.711, 7.0], [-8.29, 1.064, 7.0], [-5.066, 0.266, 7.0], [-1.842, -0.532, 7.0], [-11.514, 1.861, 7.0], [-7.369, -2.127, 7.0], [-4.145, -2.925, 7.0], [-4.606, 9.041, 7.0], [-6.448, -5.318, 7.0], [-6.908, 6.648, 7.0], [-9.211, 4.254, 7.0]]}, "structure_after_dft": {"cell_A": [[-3.684, 12.763, 0.0], [-9.211, -9.572, 0.0], [0.0, 0.0, 29.434]], "symbols": ["Pt", "Se", "Se", "Pt", "Se", "Se", "Pt", "Se", "Se", "Pt", "Se", "Se", "Pt", "Se", "Se", "Pt", "Se", "Se", "Pt", "Se", "Se", "Pt", "Se", "Se", "Pt", "Se", "Se", "Pt", "Se", "Se", "Pt", "Se", "Se", "Pt", "Se", "Se", "Pt", "Se", "Se", "Se", "Se", "Se", "Se", "Se", "Se", "Se", "Se", "Se", "Se", "Se", "Se", "Se", "Se", "Se", "Se", "V", "V", "V", "V", "V", "V", "V", "V", "V", "V", "V", "V", "V", "V", "V", "V", "Se", "Se", "Se", "Se", "Se", "Se", "Se", "Se", "Se", "Se", "Se", "Se", "Se", "Se", "Se", "Se", "Se", "Se", "Se", "Se", "Se", "Se", "Se", "Se", "Se", "Se", "Se", "Se", "Se", "Se", "Se", "Se", "V", "V", "V", "V", "V", "V", "V", "V", "V", "V", "V", "V", "V", "V", "V", "V", "Se", "Se", "Se", "Se", "Se", "Se", "Se", "Se", "Se", "Se", "Se", "Se", "Se", "Se", "Se", "Se"], "positions_A": [[-13.464, -1.309, 21.063], [-13.47, 0.818, 22.393], [-11.615, -0.242, 19.75], [-15.316, 1.881, 21.067], [-15.324, 4.016, 22.379], [-13.48, 2.941, 19.745], [-17.156, 5.079, 21.039], [-17.151, 7.206, 22.364], [-15.312, 6.137, 19.716], [-11.628, 1.889, 21.069], [-11.635, 4.02, 22.392], [-9.791, 2.967, 19.748], [-13.476, 5.078, 21.057], [-13.476, 7.202, 22.386], [-11.633, 6.151, 19.746], [-15.306, 8.267, 21.043], [-15.303, 10.386, 22.384], [-13.448, 9.336, 19.739], [-9.789, 5.087, 21.071], [-9.786, 7.208, 22.41], [-7.952, 6.156, 19.74], [-11.624, 8.272, 21.077], [-11.622, 10.398, 22.406], [-9.782, 9.332, 19.753], [-13.46, 11.462, 21.07], [-13.463, 13.594, 22.392], [-11.616, 12.53, 19.748], [-6.099, 5.083, 21.045], [-6.093, 7.199, 22.391], [-4.248, 6.144, 19.723], [-7.944, 8.268, 21.08], [-7.944, 10.396, 22.407], [-6.104, 9.319, 19.75], [-9.782, 11.461, 21.074], [-9.781, 13.599, 22.384], [-7.949, 12.51, 19.734], [-11.625, 14.661, 21.059], [-11.621, 16.79, 22.384], [-9.79, 15.725, 19.719], [-2.776, 9.585, 16.288], [-5.09, 7.204, 16.4], [-1.848, 6.384, 16.397], [-7.37, 4.787, 16.414], [-4.148, 3.99, 16.436], [-0.892, 3.199, 16.413], [-9.668, 2.375, 16.307], [-6.454, 1.567, 16.405], [-3.217, 0.797, 16.409], [0.023, 0.01, 16.311], [-8.757, -0.834, 16.383], [-5.544, -1.608, 16.452], [-2.328, -2.368, 16.391], [-7.816, -4.0, 16.454], [-4.609, -4.765, 16.455], [-6.872, -7.168, 16.404], [-3.28, 7.64, 14.835], [-5.537, 5.31, 14.87], [-2.313, 4.507, 14.873], [-7.744, 2.928, 14.844], [-4.596, 2.129, 14.876], [-1.403, 1.409, 14.846], [-10.059, 0.439, 14.779], [-6.873, -0.348, 14.837], [-3.784, -1.058, 14.847], [-4.268, 10.922, 14.784], [-9.167, -2.756, 14.839], [-5.994, -3.465, 14.848], [-6.542, 8.534, 14.835], [-8.226, -5.795, 14.842], [-8.702, 6.2, 14.846], [-10.984, 3.832, 14.79], [-10.597, -1.386, 13.281], [-3.697, 5.819, 13.283], [-9.674, -4.544, 13.283], [-5.958, 3.461, 13.283], [-2.779, 2.676, 13.283], [-8.748, -7.676, 13.282], [-8.249, 1.052, 13.278], [-5.076, 0.278, 13.28], [-1.89, -0.493, 13.279], [-11.511, 1.867, 13.32], [-7.366, -2.154, 13.271], [-4.172, -2.912, 13.27], [-4.639, 9.027, 13.283], [-6.428, -5.306, 13.27], [-6.896, 6.655, 13.282], [-9.158, 4.281, 13.28], [-2.763, 9.572, 10.146], [-5.066, 7.179, 10.146], [-1.842, 6.382, 10.146], [-7.369, 4.786, 10.146], [-4.145, 3.988, 10.146], [-0.921, 3.191, 10.146], [-9.672, 2.393, 10.146], [-6.448, 1.595, 10.146], [-3.224, 0.798, 10.146], [0.0, 0.0, 10.146], [-8.751, -0.798, 10.146], [-5.527, -1.595, 10.146], [-2.303, -2.393, 10.146], [-7.829, -3.988, 10.146], [-4.606, -4.786, 10.146], [-6.908, -7.179, 10.146], [-3.224, 7.711, 8.597], [-5.527, 5.318, 8.597], [-2.303, 4.52, 8.597], [-7.829, 2.925, 8.597], [-4.606, 2.127, 8.597], [-1.382, 1.33, 8.597], [-10.132, 0.532, 8.597], [-6.908, -0.266, 8.597], [-3.684, -1.064, 8.597], [-4.145, 10.902, 8.597], [-9.211, -2.659, 8.597], [-5.987, -3.457, 8.597], [-6.448, 8.509, 8.597], [-8.29, -5.85, 8.597], [-8.751, 6.116, 8.597], [-11.053, 3.723, 8.597], [-10.593, -1.33, 7.032], [-3.684, 5.85, 7.032], [-9.672, -4.52, 7.032], [-5.987, 3.457, 7.032], [-2.763, 2.659, 7.032], [-8.751, -7.711, 7.032], [-8.29, 1.064, 7.032], [-5.066, 0.266, 7.032], [-1.842, -0.532, 7.032], [-11.514, 1.861, 7.032], [-7.369, -2.127, 7.032], [-4.145, -2.925, 7.032], [-4.606, 9.041, 7.032], [-6.448, -5.318, 7.032], [-6.908, 6.648, 7.032], [-9.211, 4.254, 7.032]]}}], "notes_on_the_results": {"notes": ["the contact's top layer has distorted, by up to 0.14 Å, as in a charge density wave that fits this cell or by the sheet's pull, while the slab's bottom was held flat, so the barriers and the step in the vacuum level include any change that this makes in the contact"]}, "run_times": ["starting structure from the learned potential PET-MAD (135 atoms): 46 s on 16 vCPUs (AMD EPYC).", "r²SCAN+rVV10 relaxation in our DFT code (135 atoms): 2,560 s on 60 vCPUs (Intel Xeon).", "r²SCAN+rVV10 single point in our DFT code (135 atoms): 393 s on 60 vCPUs (AMD EPYC).", "r²SCAN+rVV10 single points on the whole and its two parts in our DFT code (135 atoms): 206 s on 60 vCPUs (Intel Xeon)."]}